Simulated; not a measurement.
{"formula": "SrMg2WN4", "space_group": "Pmn2_1", "property": "lattice thermal conductivity", "of": {"temperature_K": 300}, "method": {"name": "the phonons' Boltzmann equation with three-phonon, four-phonon and isotope scattering, and wave-like tunnelling between branches, on forces from r²SCAN", "program": "The DFT code, phono3py 4.13 and FourPhonon 1.3, with our own scripts for the force constants", "known_error": "In our test of r²SCAN near 300 K on 44 crystals that are bonded in three dimensions, it lay typically 13% above single crystals' measured values and 50% above polycrystals', and one in ten was off by a factor of 2."}, "notes": ["The crystal is taken as perfectly ordered, and any mixing of its elements on one kind of site, as in a solid solution, would usually lower the conductivity, and greatly if their masses differ widely.", "The conductivity is a mean over directions, for the perfect lattice as it is at 0 K, whether or not that survives to this temperature.", "The force constants were fitted to the forces in 86 randomly displaced supercells, with Born charges found by perturbation theory with r²SCAN.", "The strongest bonds set the cubic forces' share, which says little of a loosely held atom.", "The carriers' medians are weighted by the heat that each mode carries, and that of the free path needn't be the product of the other two. These medians follow whichever modes still carry the heat, so more scattering can raise them.", "The carriers' speed along a direction is only its part that way, and the figures that name no direction are of the mean.", "Branches are counted from the lowest at each wavevector.", "The phonons' mesh has 441 wavevectors, and a listed mode's share of the heat is that of all its equivalent wavevectors together. The modes nearest Γ also stand for the longer waves that the mesh misses, so their shares, and those of the lowest frequencies, depend on the mesh.", "Tunnelling between branches is in the conductivity, and is left out of the shares of the heat and of the medians.", "An element's sites are numbered in the order in which the structure lists them.", "Wavevectors q are in the reciprocal axes of the conventional cell.", "The values leave out spin–orbit coupling.", "The remaining notes are on the crystal's structure and ground state.", "The gap in r²SCAN is typically 20 to 30% too narrow, by our tests."], "structure": {"cell": {"a": 7.481, "b": 5.738, "c": 5.477}, "sites": [["Sr", "2a", 0, 0.1852, 0], ["Mg", "4b", 0.2472, 0.3285, 0.4843], ["W", "2a", 0, 0.804, 0.477], ["N", "2a", 0, 0.1317, 0.5234], ["N", "2a", 0, 0.7573, 0.139], ["N", "4b", 0.2014, 0.6643, 0.6108]], "relaxed_in": "r²SCAN", "starting_structure": "a calculated one from the Alexandria database"}, "values": {"conductivity_W_per_m_K": 9.4, "conductivity_by_axis_W_per_m_K": {"a": 13, "b": 6.4, "c": 8.7}, "isotopically_pure_conductivity_W_per_m_K": 9.5, "conductivity_in_100_nm_grains_W_per_m_K": 4.8, "conductivity_by_axis_within_one_100_nm_grain_W_per_m_K": {"a": 6.2, "b": 3.2, "c": 4.8}, "frequency_below_which_heat_is_carried_in_100_nm_grains_cm-1": {"50%": 71, "90%": 233}, "percent_of_heat_by_the_lowest_three_branches_in_100_nm_grains": 63, "lattice_thermal_diffusivity_mm2_per_s": 4.5, "isochoric_heat_capacity_MJ_per_m3_K": 2.1, "heat_carriers": {"median_free_path_nm": 110, "median_speed_km_per_s": 3.1, "median_lifetime_ps": 27, "percent_of_heat_capacity_that_carries_half_the_heat": 0.53}, "heat_carriers_along_the_best_direction": {"median_speed_km_per_s": 3.0, "median_lifetime_ps": 29, "percent_of_heat_capacity_that_carries_half_the_heat": 0.28}, "heat_carriers_along_the_worst_direction": {"median_speed_km_per_s": 2.2, "median_lifetime_ps": 30, "percent_of_heat_capacity_that_carries_half_the_heat": 0.23}, "frequency_below_which_heat_is_carried_cm-1": {"50%": 51, "90%": 143}, "percent_of_heat_by_frequency_cm-1": {"0 to 25": 16, "25 to 50": 31, "50 to 75": 27, "75 to 100": 10, "100 to 125": 4, "125 to 150": 3, "150 to 175": 2, "175 to 200": 1, "200 to 225": 2, "225 to 250": 2, "over 250": 4}, "percent_of_heat_by_branch": {"1": 23, "2": 33, "3": 24, "4": 4, "5": 3, "6": 1, "7 to 48": 12}, "modes_that_carry_the_most_heat": [{"branch": 2, "at": "q = (1/7, 0, 0)", "equivalent_wavevectors": 2, "frequency_cm-1": 23, "speed_km_per_s": 3.7, "lifetime_ps": 300, "percent_of_heat": 5.4}, {"branch": 3, "at": "q = (1/7, 0, 0)", "equivalent_wavevectors": 2, "frequency_cm-1": 37, "speed_km_per_s": 5.7, "lifetime_ps": 83, "percent_of_heat": 3.7}, {"branch": 2, "at": "q = (0, 0, 1/9)", "equivalent_wavevectors": 2, "frequency_cm-1": 23, "speed_km_per_s": 3.3, "lifetime_ps": 210, "percent_of_heat": 3.5}, {"branch": 1, "at": "q = (1/7, 0, 0)", "equivalent_wavevectors": 2, "frequency_cm-1": 22, "speed_km_per_s": 3.4, "lifetime_ps": 210, "percent_of_heat": 3.2}, {"branch": 3, "at": "q = (1/7, 0, 1/9)", "equivalent_wavevectors": 4, "frequency_cm-1": 56, "speed_km_per_s": 5.9, "lifetime_ps": 35, "percent_of_heat": 3.1}, {"branch": 3, "at": "q = (1/7, 1/7, 1/9)", "equivalent_wavevectors": 8, "frequency_cm-1": 70, "speed_km_per_s": 5.3, "lifetime_ps": 21, "percent_of_heat": 3.0}, {"branch": 2, "at": "q = (0, 1/7, 1/9)", "equivalent_wavevectors": 4, "frequency_cm-1": 37, "speed_km_per_s": 3.3, "lifetime_ps": 80, "percent_of_heat": 2.6}, {"branch": 2, "at": "q = (1/7, 1/7, 0)", "equivalent_wavevectors": 4, "frequency_cm-1": 33, "speed_km_per_s": 3.1, "lifetime_ps": 94, "percent_of_heat": 2.6}], "heat_capacity_weighted_anharmonic_linewidth_percent_of_frequency": 1.3, "cubic_forces_at_classical_thermal_displacements_percent_of_harmonic": 15, "four_phonon_percent_of_heat_carrying_phonons_scattering": 3, "tunnelling_percent_of_conductivity": 2}, "ground_state": {"method": "r²SCAN", "program": "dft", "energy_above_hull_meV_per_atom": 23, "magnetic_order": "none"}, "notes_on_the_results": {"notes": ["The conductivity would be 3% higher without four-phonon scattering, and unchanged in the relaxation-time approximation.", "Our own correction for the longest sound waves, which phono3py's mesh samples poorly, gives 17% of the conductivity.", "The grains' walls are taken to scatter every phonon. The conductivity in grains includes 0.21 W/(m K) of tunnelling, which was calculated again with the walls' scattering added to the modes' widths. The values by axis within one grain include tunnelling.", "By the fitted force constants, the lowest optical mode at Γ is 97 cm⁻¹, moving the atoms mostly along a, with 54% of its kinetic energy on Sr, 31% on W and 15% on N (15% on N3); and the lowest mode of the waves that double the cell, at q = (1/2, 1/2, 0), is 55 cm⁻¹, with 49% of its kinetic energy on Sr, 32% on W and 13% on N. A mode can be low because its atoms are heavy, so these shares needn't show which atom is held most loosely.", "A separate calculation of its harmonic spectrum, by frozen waves, found no imaginary mode at its own wavevectors."]}, "run_times": {"this_property": ["Drawing of randomly displaced supercells: 2 s on 4 vCPUs (AMD EPYC).", "r²SCAN single point, 60 runs: from 8 s (80 atoms, 3 k-points) to 16 s (80 atoms, 6 k-points) on 16 vCPUs (AMD EPYC), summing to 12 min.", "r²SCAN single point, 30 runs: from 17 s (48 atoms, 6 k-points) to 26 s (48 atoms, 2×2×2 k-mesh) on 4 vCPUs (AMD EPYC), summing to 10 min.", "r²SCAN DFPT permittivity and Born charges with their ground state (16 atoms, 36 k-points, further k-points of its own for the field's response): 15 s on 16 vCPUs (AMD EPYC).", "phono3py and FourPhonon, phonon Boltzmann transport with three-phonon scattering and randomly sampled four-phonon processes, after a fit of force constants to given forces (16 atoms, 441 three-phonon q-points): 2.9 min on 16 vCPUs (AMD EPYC).", "Together these used 4.6 vCPU-hours."]}}